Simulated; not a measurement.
{"formula": "CaMn4Al8", "space_group": "I4/mmm", "property": "surface energy and work function", "of": {"face": "(1 0 0)", "terminations": ["Al, with Al at 0.60 Å and 4 Mn at 0.77 Å beneath it as cut", "CaAl4, with Al at 1.34 Å beneath it as cut"]}, "method": {"name": "r²SCAN on a slab", "program": "dft", "known_error": "In our r²SCAN tests on four faces of Fe and Ni, work functions were 0.25 to 1.0 eV too low, and Fe's mean surface energy matched measurement; other magnets' are untested."}, "notes": ["The slab was started in the crystal's magnetic order, and no other was tried at the face.", "The surface stress is rough: in our test on one face of a metal, it went from 0.8 to 1.9 N/m with the mesh and the thickness.", "The moments are sizes, for each element's outermost atoms, however deep those lie. Each is within a sphere whose radius is about 0.4 of its atom's shortest bond, so a change in that bond at the face changes the value by that alone.", "The cut breaks 19.4 Al–Al (2.80 to 3.27 Å), 17.2 Mn–Al (2.56 to 2.74 Å), 8.6 Ca–Mn (3.38 to 3.40 Å) and 6.5 Ca–Al (3.13 to 3.31 Å) bonds per nm², for the two new faces together.", "The slab's two sides differ, so its energy and stress are their means, and any pair of numbers is in the order of the terminations.", "The slab is bare and stoichiometric. A learned potential (PET-OMat) chose its cut and starting positions, from which r²SCAN relaxed it, with its middle held. A reconstruction may have been missed, and no other thickness was tried.", "The remaining notes are on the crystal's structure and ground state.", "r²SCAN can give a metal moments that are too large, or that the real one lacks, and can choose the wrong order."], "caution": "The crystal's structure or ground state is in some doubt; see the notes after the results.", "values": {"mean_surface_energy_J_per_m2": 1.34, "work_function_eV": [4.43, 4.08], "mean_tensile_surface_stress_averaged_over_directions_N_per_m": 0.6, "outer_atoms_move_out_from_slab_middle_A": [{"Al": -0.06}, {"Al": -0.01, "Ca": 0.12}], "moment_within_spheres_of_topmost_atoms_μB": [{"Mn": 3.51}, {"Mn": 3.1}], "their_moment_within_spheres_in_the_crystal_μB": [{"Mn": 3.02}, {"Mn": 3.02}]}, "structure": {"cell": {"a": 8.93, "c": 5.205}, "sites": [["Ca", "2a", 0, 0, 0], ["Mn", "8f", 0.25, 0.25, 0.25], ["Al", "8i", 0.3432, 0, 0], ["Al", "8j", 0.2719, 0.5, 0]], "relaxed_in": "r²SCAN", "starting_structure": "a calculated one from the Materials Project", "slab": {"atoms": 78, "thickness_A": 13.4, "surface_cell": {"a": 10.41, "b": 10.36, "gamma": 120.5}}}, "ground_state": {"method": "r²SCAN", "program": "dft", "energy_above_hull_meV_per_atom": 16, "magnetic_order": "antiferromagnetic"}, "notes_on_the_results": {"notes": ["Another cut of this face gives 1.34 J/m², as the mean of its two sides.", "The remaining notes are on the crystal's structure and ground state.", "A non-collinear magnetic order, of which none was calculated, is likely to be lower.", "In its magnetic order, a distortion strains the crystal by up to 0.3% and shifts atoms by up to 0.05 Å, which is averaged out in the structure that is given."]}, "run_times": {"this_property": ["The learned potential PET-OMat, first guess at the structure, which DFT may not use (26 atoms): 14 s on 4 vCPUs (AMD EPYC).", "The learned potential PET-OMat, screening and relaxations of candidate slabs, 4 runs: from 33 s (at most 96 atoms, 1 face) to 3.6 min (at most 193 atoms, 5 faces) on 16 vCPUs (AMD EPYC), summing to 7.0 min.", "r²SCAN relaxation in a fixed cell, 6 runs (spin-polarised, cell with vacuum): from 2.1 min (52 atoms, 24 k-points, 5 steps) to 5.8 min (52 atoms, 36 k-points, 6 steps) on 16 vCPUs (AMD EPYC), summing to 20 min.", "r²SCAN single point, 9 runs (spin-polarised): from 2.3 min (26 atoms, 8×8×8 k-mesh) to 5.8 min (52 atoms, 64 k-points, cell with vacuum) on 16 vCPUs (AMD EPYC), summing to 32 min.", "Together these used 16 vCPU-hours.", "These runs were for 6 cuts of its faces together."]}}